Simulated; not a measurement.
{"material": "amorphous B₆₁Si₂₀C₁₄N₅ at 2.102 g/cm³", "family": "covalent amorphous films", "design": {"base": "B", "second": "N", "second_percent": 5, "third": "C", "third_percent": 14, "fourth": "Si", "fourth_percent": 20, "packing": 82}, "nominal_atomic_percent": {"B": 61.0, "C": 14.0, "N": 5.0, "Si": 20.0}, "method": "Learned potentials (NEPs) cooled 6 melts of about 100 atoms (starting temperature 2500 to 3200 K) at 5.5 to 7 K/ps, at the design's density. Of several coolings of each, the amorphous one of lowest energy was annealed by the learned potential PET-MAD. The amorphous ones were 6 from NEP89. r²SCAN+rVV10 then relaxed each glass's atoms at 0 K. Springs hindered gas molecules from forming while it was hot, and where there is Si they also hinder any O from bonding to C or H. The density is an input. So fast a quench leaves far more dangling bonds than a real film has, and the composition may really crystallise or unmix. VASP then calculated the cells in r²SCAN+rVV10 at one k-point, without spin. A cell counts as relaxed if no force is over 0.15 eV/Å. A learned potential proposes how the ions follow a strain or a field, and directions in which it slides are pinned. That can leave one cell's modulus a fifth too high. The moduli are Voigt's averages, an upper bound. Neighbours are counted within 0.4 Å of the sum of their covalent radii but not across four-membered rings, and their means are over the atoms other than hydrogen. The mean bond length averages each kind of bond's median, and leaves out bonds to hydrogen. The formation energy is from the elements' crystals and molecules, whose runs had their own cutoff and k-meshes, with no correction. The electrons' responses are plain r²SCAN's. The spectrum is of independent electrons on a finer mesh, with the empty bands raised by HSE06's shift. The index is at 633 nm, from ε∞ in a finite field, with that spectrum's dispersion. A defect's absorption can pull a cell's index below √ε∞.", "check_against_measurements": {"summary": "Against measurements on deposited films, at their measured densities, this method's mean error, and its root-mean-square error in a change, were: Young's modulus 15% high and 31% (9 cases, and 4 with no value); index 31% high and 76% (10 cases, and 7 with no value); dielectric constant κ 4% low and 23% (13 cases, and 1 with no value). Over amorphous materials of all sorts, they were 1% high and 2% for 50 bond lengths, and 1% high and 13% for 53 coordination numbers. The index did no better than predicting no change. No formation energy or thermal conductivity was compared.", "properties": {"Young's modulus": {"bar": "missed, with an error in a change of 31%, against a bar of 22% and 143% for predicting no change", "least_change_taken_as_resolved": "37%"}, "dielectric constant κ": {"bar": "missed, with an error in a change of 23%, against a bar of 15% and 40% for predicting no change", "least_change_taken_as_resolved": "27%"}, "mean bond length": {"bar": "missed, with an error in a change of 2.7% among films, against a bar of 2% and 22% for predicting no change", "least_change_taken_as_resolved": "4%"}, "mean coordination number": {"bar": "missed, with an error in a change of 13% (15% among films), against a bar of 10% and 69% for predicting no change", "least_change_taken_as_resolved": "17%"}}, "failed": {"refractive index": "an error in a change of 76%, against a bar of 3.5% and 18% for predicting no change"}}, "caution": "Some of these results are doubtful; see the notes after them.", "density_g_per_cm3": {"mean": 2.102, "standard_error": 0.0, "cells": 6}, "youngs_modulus_gpa": {"mean": 175.536, "standard_error": 4.48, "cells": 5}, "mean_coordination": {"mean": 4.5, "standard_error": 0.025, "cells": 6}, "mean_bond_length_angstrom": {"mean": 1.829, "standard_error": 0.002, "cells": 6}, "formation_energy_ev_per_atom": {"mean": 0.252, "standard_error": 0.007, "cells": 6}, "pressure_gpa": {"mean": -5.41, "standard_error": 0.519, "cells": 6}, "reuss_lower_bound_on_youngs_modulus_gpa": 164.092, "neighbours": {"B": {"B": {"number": 3.503, "median_distance_angstrom": 1.789}, "C": {"number": 0.615, "median_distance_angstrom": 1.602}, "N": {"number": 0.117, "median_distance_angstrom": 1.456}, "Si": {"number": 0.639, "median_distance_angstrom": 2.074}}, "C": {"B": {"number": 2.679, "median_distance_angstrom": 1.602}, "C": {"number": 0.143, "median_distance_angstrom": 1.446}, "Si": {"number": 1.095, "median_distance_angstrom": 1.897}}, "N": {"B": {"number": 1.433, "median_distance_angstrom": 1.456}, "Si": {"number": 1.667, "median_distance_angstrom": 1.785}}, "Si": {"B": {"number": 1.95, "median_distance_angstrom": 2.074}, "C": {"number": 0.767, "median_distance_angstrom": 1.897}, "N": {"number": 0.417, "median_distance_angstrom": 1.785}, "Si": {"number": 0.983, "median_distance_angstrom": 2.388}}}, "notes_on_the_results": {"remarks": ["Cell 1 gave no response to a field. Its gap in r²SCAN is under 0.25 eV, which is too narrow for a finite field.", "Cell 2 gave no response to a field. The electrons didn't reach self-consistency.", "Cell 4 gave no response to a field. Its ε∞ was very uneven or far too large, as a level in the gap can make it, and is left out.", "Cell 6 gave no elastic constants. The learned potential, which proposes the ions' moves, kept sliding into other minima.", "Cell 3's response to a field is kept, but is doubtful. Its gap in r²SCAN is under 0.25 eV on the spectrum's finer mesh, and defect levels often inflate such a cell's ε∞, which here is 11.8.", "HSE06's highest filled and lowest empty levels at Γ, which may be a defect's, lie 0.17, 0.37, 0.78, 0.63 eV apart in the cells. It puts the six levels on each side of the gap 0.45 eV further apart, on average, than r²SCAN does."]}, "run_times": ["melt and quenches on learned NEPs in LAMMPS, and an anneal on PET-MAD-S 1.6, 6 runs (100 atoms): 3,535 to 5,579 s each on 4 vCPUs (AMD EPYC, Intel Xeon).", "r²SCAN+rVV10 relaxation in VASP, 6 runs (100 atoms): 476 to 1,364 s each on 16 vCPUs (AMD EPYC, Intel Xeon).", "r²SCAN response to a field in VASP, with no result, 2 runs: 42 to 3,054 s each on 16 vCPUs (AMD EPYC, Intel Xeon).", "r²SCAN+rVV10 elastic constants in VASP, 5 runs (100 atoms): 485 to 1,145 s each on 16 vCPUs (AMD EPYC, Intel Xeon).", "HSE06 levels in VASP, 4 runs (100 atoms): 92 to 257 s each on 16 vCPUs (AMD EPYC, Intel Xeon).", "r²SCAN optical spectrum in VASP, 4 runs (100 atoms): 318 to 451 s each on 16 vCPUs (AMD EPYC).", "r²SCAN response to a field in VASP, 2 runs (100 atoms): 1,029 to 1,574 s each on 16 vCPUs (AMD EPYC, Intel Xeon).", "r²SCAN response to a field in VASP (again, by damped steps, as the Born charges had missed their sum rule) (100 atoms): 3,950 s on 16 vCPUs (AMD EPYC).", "r²SCAN+rVV10 force constants in VASP, 2 runs (100 atoms): 477 to 557 s each on 16 vCPUs (AMD EPYC, Intel Xeon).", "r²SCAN+rVV10 elastic constants in VASP, with no result: 274 s on 16 vCPUs (Intel Xeon)."]}